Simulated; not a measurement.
{"formula": "NiWO4", "space_group": "P2/c", "property": "the paramagnet's gap, local moments and mass enhancement, from its d electrons' repulsion", "method": {"name": "DFT+DMFT, starting from the crystal as relaxed in r²SCAN+U (U = 2.4 eV on Ni and 3 eV on W)", "program": "w2dynamics 1.1.5; Quantum ESPRESSO 7.5; TRIQS 4.0.2", "settings": {"double_counting": "following", "kelvin": 600, "anion_u": true}, "run_in": "r²SCAN+DMFT at 600 K", "by_quantity": ["band gap: r²SCAN+DMFT at 600 K, paramagnetic"], "in_general": "Dynamical mean-field theory solves open d shells' density–density repulsion by quantum Monte Carlo, without magnetic order, spin–orbit coupling or correlations between atoms. It starts from DFT, with a fixed U lowering anions' p levels. U is from linear response (±0.5 eV), and J 70% of the atom's. Gaps are mostly within 1 eV of measurement (Fe₂O₃'s is nearly doubled), γ within about threefold. Some Mott insulators stay metallic. Its bands are r²SCAN's, or PBEsol's if that loop fails, lets a d count run away or loses a high spin. In our tests its gaps on r²SCAN's and PBEsol's bands differed by up to about 0.8 eV, either way. On r²SCAN's its γ was lower in 9 of 10 metals, typically by 15%, and so further below measurement in 8. On r²SCAN's bands over a third of the high-spin oxides of Mn, Fe and Co didn't settle, and so got no values. On PBEsol's, the fluoride MnF₂'s gap is 2 to 4 eV too narrow. Quantum ESPRESSO gives the bands and U. TRIQS gives the orbitals and lattice sums, and w2dynamics the Monte Carlo, which TRIQS repeats. Our own scripts run the loop, fit the self-energy, and derive gaps, masses and γ.", "caveats": ["A broad band may give none, though it holds many states. The gap is found from a self-energy that is continued from imaginary frequencies, so gaps that differ by under about 0.4 eV may differ only by noise.", "Hund's coupling, the double counting and the use of a U on anions were chosen here to suit measured gaps, masses and heat capacities, perhaps including this crystal's."]}, "values": {"paramagnet's_state_by_DMFT_(insulator_semimetal_bad_metal_damped_metal_or_Fermi_liquid)": "insulator", "paramagnet's_gap_by_DMFT_in_eV": 3.7, "magnetic_ions'_share_of_the_states_at_the_poorer_edge_of_the_gap_by_DMFT_taken_as_0_if_there_is_no_gap_or_a_wide_band_sets_it_in_%": 5, "mass_enhancement_by_DMFT": null, "electronic_heat_capacity_coefficient_γ_by_DMFT_per_formula_unit_in_mJ/(mol_K²)": null, "paramagnet's_largest_lasting_local_moment_along_one_axis_by_DMFT_in_μB": 1.9, "largest_instantaneous_local_moment_along_one_axis_by_DMFT_in_μB": 1.9}, "structure": {"cell": {"a": 4.611, "b": 5.674, "c": 4.918, "beta": 89.97}, "sites": [["Ni", "2e", 0, 0.1581, 0.25], ["W", "2f", 0.5, 0.6799, 0.25], ["O", "4g", 0.2421, 0.1227, 0.5967], ["O", "4g", 0.2809, 0.392, 0.068]], "relaxed_in": "r²SCAN+U (U = 2.4 eV on Ni and 3 eV on W)", "starting_structure": "a measured one from the Crystallography Open Database"}, "notes_on_the_results": {"notes": ["DFT+DMFT of the paramagnet at 600 K, by w2dynamics and TRIQS on Quantum ESPRESSO's r²SCAN bands without spin (with a GGA's pseudopotentials). The p levels are lowered by a fixed U, from linear response in other compounds: 8 eV on O. The d shells have U from linear response in PBEsol and J at 70% of the free atom's: 9.1 and 0.93 eV for Ni. The 5d shells of W were left as bands.", "The paramagnet is an insulator, with a gap of 3.7 eV, where the bands have none. In their nearest 0.5 eV, the main bodies of states are 48% Ni d on the filled side and 5% Ni d on the empty one.", "Ni's d shell holds 8.09 electrons with its share of the bonds (8.25 in the bands), and that number fluctuates by ±0.37. Electrons in each orbital, lowest level first (x lies along a, and z at right angles to a and b): t₂g 1.99; t₂g 2.00; t₂g (dx²−y²) 2.00; eg 1.05; eg 1.05.", "Ni's moment is 1.90 μB at any instant, as a root mean square along one axis, and 1.85 μB of that lasts rather than being screened. Its d states peak at about −2.9 and +4.6 eV from the middle of the gap. Peaks that lie over 1 eV away are rough, and may merge. A broad band may give none, though it holds many states. The gap is found from a self-energy that is continued from imaginary frequencies, so gaps that differ by under about 0.4 eV may differ only by noise."]}, "run_times": {"this_calculation": ["Quantum ESPRESSO, DFPT@PBEsol linear-response Hubbard U with its ground state (12 atoms, 1 perturbed atom, coarse k- and q-meshes): 15 min on 16 vCPUs (AMD EPYC)."]}}